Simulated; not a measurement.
{"formula": "ZrTiO4", "space_group": "P2/c", "property": "surface energy and band edges", "of": {"face": "(0 1 0)", "termination": "2 O, with Zr at 0.83 Å beneath it as cut"}, "method": {"name": "r²SCAN on a slab, with HSE06 for the band edges that are marked so", "program": "dft", "known_error": "In our tests on ten faces, ionisation energies were on average 0.4 eV off in HSE06 and 0.8 in r²SCAN, and up to 1.1 and 1.7 too low (MgO), and seven faces' affinities 0.3 and 0.4 eV off on average, and up to 0.9 and 1.2; the surface energy is untested."}, "notes": ["The cut breaks 16.3 Zr–O (2.22 Å) bonds per nm², for the two new faces together.", "The slab is bare and stoichiometric. A learned potential (PET-OMat) chose its cut and starting positions, from which r²SCAN relaxed it, with its middle held. A reconstruction may have been missed.", "The remaining notes are on the crystal's structure and ground state.", "In a wide-gap oxide of Ti, V, Nb, Ta, Mo or W, the gap in r²SCAN is typically 0 to 15% below the measured edge of absorption, by our tests."], "values": {"surface_energy_J_per_m2": 0.77, "ionisation_energy_eV": 8.18, "electron_affinity_eV": 4.69, "ionisation_energy_hse06_eV": 8.97, "electron_affinity_hse06_eV": 4.23, "gap_at_face_eV": 3.49, "tensile_surface_stress_averaged_over_directions_N_per_m": 2.1, "outer_atoms_move_out_from_slab_middle_A": {"O": -0.01}}, "structure": {"cell": {"a": 4.901, "b": 5.186, "c": 5.047, "beta": 97.34}, "sites": [["Zr", "2e", 0, 0.237, 0.25], ["Ti", "2f", 0.5, 0.6948, 0.25], ["O", "4g", 0.239, 0.0776, 0.5915], ["O", "4g", 0.2558, 0.4355, 0.9941]], "relaxed_in": "r²SCAN", "starting_structure": "a calculated one from the Alexandria database", "slab": {"atoms": 36, "thickness_A": 15.6, "surface_cell": {"a": 4.9, "b": 5.05, "gamma": 97.3}}}, "ground_state": {"method": "r²SCAN", "program": "dft", "energy_above_hull_meV_per_atom": 5, "magnetic_order": "none"}, "run_times": {"this_property": ["The learned potential PET-OMat, first guess at the structure, which DFT may not use (12 atoms): 10 s on 4 vCPUs (Intel Xeon).", "The learned potential PET-OMat, screening and relaxations of candidate slabs, 3 runs (at most 128 atoms): from 48 s (1 face) to 8.9 min (12 faces) on 16 vCPUs (Intel Xeon), summing to 12 min.", "r²SCAN relaxation in a fixed cell, 6 runs (cell with vacuum): from 13 s (24 atoms, 16 k-points, 7 steps) to 34 s (60 atoms, 12 k-points, 8 steps) on 16 vCPUs (AMD EPYC), summing to 2.6 min.", "r²SCAN single point, 7 runs: from 10 s (12 atoms, 100 k-points) to 26 s (48 atoms, 4 k-points, cell with vacuum) on 4 vCPUs (AMD EPYC), summing to 1.7 min.", "r²SCAN single point, 5 runs (cell with vacuum): from 11 s (36 atoms, 20 k-points) to 22 s (60 atoms, 16 k-points) on 16 vCPUs (AMD EPYC), summing to 84 s.", "r²SCAN single point with band energies, 3 runs (cell with vacuum): from 24 s (36 atoms, 20 k-points, bands at 38 k-points) to 49 s (60 atoms, 16 k-points, bands at 29 k-points) on 16 vCPUs (AMD EPYC), summing to 1.8 min.", "r²SCAN single point with band energies, 2 runs (12 atoms, bands at 1 k-point): 8 s (40 k-points) and 8 s (60 k-points) on 4 vCPUs (AMD EPYC).", "HSE06 single point with band energies (12 atoms, 40 k-points, bands at 6 k-points): 17 s on 16 vCPUs (AMD EPYC).", "HSE06 single point, 3 runs (cell with vacuum): from 81 s (24 atoms, 9 k-points) to 7.0 min (48 atoms, 4 k-points) on 16 vCPUs (AMD EPYC), summing to 14 min.", "Together these used 8.7 vCPU-hours.", "These runs were for 3 cuts of its faces together."]}}